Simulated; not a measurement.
{"formula": "FrAcO2", "space_group": "P6_3/mmc", "property": "spin–orbit splittings at the band edges", "method": {"name": "r²SCAN with spin–orbit coupling", "program": "dft", "known_error": "In our tests on 11 semiconductors with no atom heavier than tellurium, r²SCAN's split-off energies were typically 5% under the measured ones (in Carrier and Wei, arXiv:cond-mat/0403409), while its gaps are usually too narrow, and its spin splittings have had only one test against measurement (Sakano et al., arXiv:1205.3005)."}, "notes": ["The bands, and so the gap, were made self-consistent with spin–orbit coupling, with no atom moved.", "The crystal has an inversion, which with time reversal keeps every level twofold, so no band's spins are split.", "The remaining notes are on the crystal's structure and ground state.", "Nearly all the compounds of Fr from which the hull is built are copies of like elements' compounds, so a missing competing phase is likelier than usual.", "The gap in r²SCAN is typically 20 to 30% too narrow, by our tests.", "With spin–orbit coupling a gap in r²SCAN is usually too narrow, so it needn't be nearer the real one than the gap without."], "values": {"r²SCAN_gap_without_the_coupling_eV": 3.01, "r²SCAN_gap_with_the_coupling_eV": 2.79, "valence_top_at": "M", "conduction_bottom_at": "Γ", "valence_spin_splitting_meV": 0, "valence_spin_splitting_coefficient_α_eV_Å": 0, "conduction_spin_splitting_meV": 0, "conduction_spin_splitting_coefficient_α_eV_Å": 0}, "structure": {"cell": {"a": 3.924, "c": 14.115}, "sites": [["Fr", "2c", "1/3", "2/3", 0.25], ["Ac", "2a", 0, 0, 0], ["O", "4f", "1/3", "2/3", 0.5854]], "relaxed_in": "r²SCAN", "starting_structure": "a guess, made by putting other elements into another crystal's structure, with its cell estimated from like compounds, by learned potentials and a fit to DFT's volumes"}, "ground_state": {"method": "r²SCAN", "program": "dft", "energy_above_hull_meV_per_atom": 0, "magnetic_order": "none"}, "notes_on_the_results": {"notes": ["Without the coupling, the valence edge at M has three levels within 44 meV. With it, the second pair of levels there lies 25 meV lower than the first, and the third 397 meV lower. The closest fit to one threefold level has a split-off energy of 383 meV. That doesn't count as a value, since without the coupling another level lies only 143 meV beyond them, and may be among those pairs.", "Without the coupling, the conduction edge isn't a threefold level that lies clear of the other bands, so it gets no split-off energy."]}, "run_times": {"this_property": ["r²SCAN+SOC single point with band energies (8 atoms, 72 k-points, with a search for the band edges over many further k-points): 99 s on 16 vCPUs (Intel Xeon)."]}}